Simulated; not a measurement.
{"formula": "BaMgF4", "space_group": "Cmc2_1", "property": "the elastic constants, and the bulk, shear and Young's moduli", "method": {"name": "small strains, starting from the crystal as relaxed in vdW-DF-cx", "program": "VASP 6.6.1", "run_in": "vdW-DF-cx", "as_run": ["VASP strained the relaxed crystal, in vdW-DF-cx."], "in_general": "The cell is strained slightly along each independent direction, its atoms are relaxed, and the elastic constants are read from the stresses, in the ground state's own method and magnetic order. The moduli are Hill's means for a dense polycrystal at 0 K. They say how a perfect crystal gives at first, and nothing of when it yields or breaks. Our DFT code, VASP or ABINIT gives the forces and stresses, and our own scripts fit the constants to them. Outside our DFT code they also relax the atoms, and they correct VASP's stress for its cutoff."}, "notes": ["VASP strained the relaxed crystal, in vdW-DF-cx."], "caution": "Some of these results are doubtful; see the notes after them.", "structure": {"cell": {"a": 4.13, "b": 14.571, "c": 5.831}, "sites": [["Ba", "4a", 0, 0.1494, 0], ["Mg", "4a", 0, 0.4143, 0.0398], ["F", "4a", 0, 0.0799, 0.5507], ["F", "4a", 0, 0.3026, 0.236], ["F", "4a", 0, 0.3341, 0.7709], ["F", "4a", 0, 0.4731, 0.3554]], "relaxed_in": "vdW-DF-cx", "starting_structure": "a measured one from the Crystallography Open Database"}, "values": {"bulk_modulus_in_GPa": null, "shear_modulus_in_GPa": null, "Young's_modulus_in_GPa": null}, "notes_on_the_results": {"notes": ["Stiffness: no reliable result. Two cells with opposite strains lie on average 0.06 meV per atom lower than they would if their stress were linear in the strain, so the stresses give no reliable elastic constants. That happens where the atoms are about to shift off their places, and any strain of that kind tips them.", "A linear fit to the stresses all the same gives, in GPa, C₁₁ = 138, C₁₂ = 33.8, C₁₃ = 62.5, C₂₂ = 75.1, C₂₃ = 26.7, C₃₃ = 93.5, C₄₄ = 22.1, C₅₅ = 52.5, C₆₆ = 31.4 (atoms relaxed under strains of about 1%, x along a and y in the plane of a and b). Hill's mean of those gives a bulk modulus of 57.6 GPa and a shear modulus of 31.6 GPa. These numbers may be far off, and don't count as results."]}, "run_times": {"this_calculation": ["The learned potential PET-OMat, finite-difference Hessian to precondition DFT's relaxation, 7 runs (12 atoms): 12 to 16 s each on 4 vCPUs (AMD EPYC), summing to 96 s.", "VASP, vdW-DF-cx relaxation in a fixed cell for the elastic constants, 7 runs (12 atoms, 135 k-points): from 2.5 min (2 steps) to 6.9 min (3 steps) on 16 vCPUs, summing to 33 min.", "Together these used 9.0 vCPU-hours."]}}